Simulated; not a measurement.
{"formula": "HfZrO4", "space_group": "Cmmm", "property": "a dopant's or impurity's charge states, levels and formation energy", "of": {"defect": "Sc on Zr's site"}, "series": ["Guests on Zr's site in HfZrO4 (Cmmm)", "Sc on Zr's site in different crystals"], "results": {"r²SCAN": {"method": {"name": "r²SCAN supercell at one k-point, searched from several starting structures in PBEsol, corrected for its size, and set against HSE06's band edges, with the energies of the states that are stable or nearly so from a larger supercell of 144 atoms", "program": "VASP 6.6.1 for the supercells and the alignment of the band edges, and our DFT code for the host's permittivities, gap in HSE06 and competing phases, with our own scripts for the search, the relaxations and the size correction", "known_error": "As it's run here, 23 levels of single acceptors were 0.20 eV from measured ones on average, or 48% of their mean depth, and mostly too deep. It gave no value for 1 more, which may be the harder ones. The tests of the method as it's run here weren't blind: the calculation, and our rules for which values count, were refined after results on those cases had been seen, though nothing was fitted to them. With earlier builds and no larger supercell, a blind test missed our pass mark on 15 acceptors, whose depths were 0.20 eV from measured ones on average (75% of the mean depth), and mostly too large. Localised holes have come out as much as 0.8 eV too deep, which for Zn in Ga₂O₃ was 108% of the measured depth. Formation energies were checked only for 8 interstitial 3d metals in Si, and were 0.43 eV (16%) from measured ones on average, and mostly too low.", "formation_energies": "They are VASP's, all lowered by 0.04 eV, which is our DFT code's difference from it on single points at a charge of −1, each with its own elements. That is because VASP's PAW files here are lighter."}, "values": {"host_band_gap_in_HSE06_eV": 5.3, "stable_charges": [1, 0, -1], "transition_levels": [{"charges": "+1/0", "above_valence_band_eV": null, "below_conduction_band_eV": null}, {"charges": "0/-1", "rests_on": "the carrier's orbital in the distorted cell without it, which avoids self-interaction", "above_valence_band_eV": 0.58, "below_conduction_band_eV": 4.71, "kind": "hole localised at the defect"}], "formation_energy_with_fermi_level_at_valence_band_top_eV": {"+1": 1.64, "0": 1.67, "-1": 2.25}, "formation_energy_with_fermi_level_in_mid_gap_eV": -0.4, "growth_for_these_energies": {"favours_the_defect": "most", "chemical_potentials_from_elements_at_0_K_eV": {"Sc": -8.01, "Zr": -9.04}, "in_equilibrium_with": ["the phases into which the crystal would decompose, in its place", "O₂ gas at 1000 K and 1 bar", "solid ZrO₂ from the Materials Project", "solid Sc₂O₃ from the Materials Project"]}, "unpaired_electrons": {"+1": 0, "0": 1, "-1": 0}, "capture_of_a_carrier": {"charge_before": 0, "captures": "electron", "zero_phonon_line_eV": 4.71, "relaxation_energy_eV": 1.25, "mean_phonon_energy_meV": 51, "huang_rhys_factor": 24.4, "classical_barrier_to_nonradiative_capture_eV": 2.4, "emission_peak_if_radiative_eV": 3.46, "emission_width_at_300_K_eV": 0.68}, "further_charges_may_be_stable": true}, "bader_charges": {"method": "Bader's partition of r²SCAN's density in our DFT code, on VASP's structures and spins, in units of e. They are usually much smaller than formal charges.", "by_the_cell's_charge": {"+1": {"guest": 2.11, "atom_that_it_replaces": 2.72, "nearest_neighbours": [{"element": "O", "count": 6, "mean_charge": -1.15, "in_the_perfect_crystal": -1.36}]}, "−1": {"guest": 2.15, "atom_that_it_replaces": 2.72, "nearest_neighbours": [{"element": "O", "count": 6, "mean_charge": -1.36, "in_the_perfect_crystal": -1.36}]}}}, "second_code": {"method": "Our DFT code repeated the stable states in r²SCAN as single points on VASP's structures and spins, with its own PAW files and its own energies of the elements. It then searched each for a lower electronic state, with the spin free and the atoms held. The structures, the band edges, any change in a larger supercell and any hydrogen-like estimate are taken from the first calculation, so those aren't checked. For a localised carrier only the closed shell at its structure was repeated, since its energy is taken from that.", "levels_above_valence_band": {"(0/−1)": {"VASP_eV": 0.58, "dft_eV": 0.6, "difference_as_percent_of_the_gap": 0.4}}, "formation_energy_from_the_elements_in_mid_gap": {"VASP_eV": 0.68, "dft_eV": 0.64, "difference_as_percent": -6.2}, "search_by_charge": {"+1": "It found no state more than 0.05 eV lower.", "−1": "It found no state more than 0.05 eV lower."}}}, "HSE06": {"method": {"name": "HSE06 supercell at one k-point, with the atoms relaxed from where r²SCAN left them after a search in PBEsol, and corrected for its size, with r²SCAN's changes of energy in a larger supercell of 144 atoms", "program": "Our DFT code, after the semilocal runs in VASP 6.6.1, with our own scripts for the search, the relaxations and the size correction", "known_error": "As it's run here, 22 levels of single acceptors were 0.12 eV from measured ones on average, or 29% of their mean depth. It gave no value for 2 more, which may be the harder ones. The tests of the method as it's run here weren't blind: the calculation, and our rules for which values count, were refined after results on those cases had been seen, though nothing was fitted to them. It usually binds a localised hole less deeply than the study in r²SCAN does."}, "values": {"host_band_gap_eV": 5.36, "stable_charges": [1, -1], "further_charges_may_be_stable": true, "transition_levels": [{"charges": "+1/-1", "above_valence_band_eV": 0.47, "below_conduction_band_eV": 4.89}]}}, "DD-RSH-CAM": {"method": {"name": "DD-RSH-CAM supercell at one k-point, with the atoms relaxed from where r²SCAN left them after a search in PBEsol, and corrected for its size, with r²SCAN's changes of energy in a larger supercell of 144 atoms", "program": "Our DFT code, after the semilocal runs in VASP 6.6.1, with our own scripts for the search, the relaxations and the size correction", "known_error": "As it's run here, 20 levels of single acceptors were 0.53 eV from measured ones on average, or 122% of their mean depth, and mostly too deep. We count that as a miss. It gave no value for 4 more, which may be the harder ones. The tests of the method as it's run here weren't blind: the calculation, and our rules for which values count, were refined after results on those cases had been seen, though nothing was fitted to them. Localised holes have come out over 1 eV too deep, which for Li in MgO is over 150% of the measured depth."}, "values": {"host_band_gap_eV": 6.52, "stable_charges": [1, 0, -1], "transition_levels": [{"charges": "+1/0", "above_valence_band_eV": 1.06, "below_conduction_band_eV": 5.46}, {"charges": "0/-1", "above_valence_band_eV": 1.39, "below_conduction_band_eV": 5.13}], "capture_of_a_carrier": {"charge_before": 0, "captures": "electron", "zero_phonon_line_eV": 5.13, "relaxation_energy_eV": 1.64, "mean_phonon_energy_meV": 50, "huang_rhys_factor": 32.8, "classical_barrier_to_nonradiative_capture_eV": 1.85, "emission_peak_if_radiative_eV": 3.49, "emission_width_at_300_K_eV": 0.78}, "further_charges_may_be_stable": true}}}, "formation_energy_from_the_elements_in_mid_gap": {"about": "The guest comes from its element at 0 K, and any atom that it replaces returns to its own, so no compound limits their chemical potentials. The Fermi level is in the middle of HSE06's gap, and each method has its own lowest charge there. The elements have r²SCAN's structures and magnetic orders in each method, but for weak moments and moves worth under 0.05 eV, and any change that r²SCAN found in a larger supercell is added in each. Unless it's noted otherwise, the r²SCAN and rev-vdW-DF2 values are VASP's, shifted by our DFT code's difference from it on single points in r²SCAN. The HSE06 value comes from the same code and supercells as its levels, with no dispersion forces. The rev-vdW-DF2 value comes from single points in VASP on r²SCAN's structures and spins, at each charge within 0.5 eV of the lowest in r²SCAN. HSE06's and rev-vdW-DF2's formation energies haven't been checked against measurements. HSE06's value rests on elemental Sc and Zr, and a hybrid is poorly suited to a metal with partly filled d bands.", "r²SCAN": {"program": "VASP, shifted towards our DFT code", "charge": -1, "energy_eV": 0.64}, "HSE06": {"program": "our DFT code", "charge": -1, "energy_eV": 0.6, "by_charge_with_fermi_level_at_valence_band_top_eV": {"+1": 2.35, "−1": 3.28}}, "rev-vdW-DF2": {"program": "VASP, shifted towards our DFT code", "charge": -1, "energy_eV": 0.47}, "agreement": {"on_the_sign": "they agree", "spread_eV": 0.17, "spread_as_percent_of_the_mean_size": 30}}, "explaining_quantities": {"about": "These are for the first supercell, and the charges that came out stable, except those whose energy is only an estimate. Each functional relaxes from the last one's structure, and stops once it's predicted to gain under 8 meV more (16 in r²SCAN, after its first step), so distances may be a few hundredths of an Å off its own minimum, or still the last one's. One k-point can split bonds that should be equal, by as much as 6% for a soft centre in a narrow gap, and so a splitting of that size doesn't show a real distortion. A guest's move off its site may be false too. Orbitals are Kohn–Sham ones at the supercell's one k-point, which misses the band edges, and count from that functional's own valence-band top with no correction for the cell's charge, so they aren't transition levels. The nearest atoms needn't all be bonded.", "host_band_edges_on_r²SCAN's_structure_with_the_mean_potentials_aligned": {"r²SCAN": {"valence_band_top_eV": 0.0, "conduction_band_bottom_eV": 4.17}, "HSE06": {"valence_band_top_eV": -0.7, "conduction_band_bottom_eV": 4.59}}, "host_static_permittivity_in_r²SCAN_principal_values": [27.3, 30.3, 32.2], "r²SCAN": {"moments_and_shares": "within VASP's atomic spheres", "nearest_atoms_of_the_replaced_atom_Å": {"O": [2.11, 2.11, 2.11, 2.11, 2.11, 2.11]}, "by_charge": {"+1": {"no_atom_moved_in_this_functional": true, "nearest_atoms_Å": {"O": [2.02, 2.11, 2.12, 2.15, 2.2]}, "guest_off_its_site_Å": 0.3, "largest_move_of_a_host_atom_Å": 1.06, "the_cell's_moment_μB": 0, "highest_filled_orbital": {"eV": -0.12, "percent_on_the_guest": 0}, "lowest_empty_orbital": {"eV": 3.38, "percent_on_the_guest": 1}}, "0": {"nearest_atoms_Å": {"O": [2.05, 2.11, 2.11, 2.12, 2.13, 2.23]}, "guest_off_its_site_Å": 0.11, "largest_move_of_a_host_atom_Å": 0.15, "percent_of_the_trapped_carrier_on_the_guest": 1}, "-1": {"no_atom_moved_in_this_functional": true, "nearest_atoms_Å": {"O": [2.12, 2.13, 2.13, 2.13, 2.13, 2.13]}, "guest_off_its_site_Å": 0.0, "largest_move_of_a_host_atom_Å": 0.04, "the_cell's_moment_μB": 0, "highest_filled_orbital": {"eV": -0.11, "percent_on_the_guest": 0}, "lowest_empty_orbital": {"eV": 4.38, "percent_on_the_guest": 0}}}}, "HSE06": {"moments_and_shares": "Hirshfeld's and Voronoi's, in our DFT code", "nearest_atoms_of_the_replaced_atom_Å": {"O": [2.1, 2.1, 2.1, 2.1, 2.11, 2.11]}, "by_charge": {"+1": {"nearest_atoms_Å": {"O": [2.01, 2.1, 2.1, 2.14, 2.19]}, "guest_off_its_site_Å": 0.3, "largest_move_of_a_host_atom_Å": 1.06, "the_cell's_moment_μB": 0, "highest_filled_orbital": {"eV": -0.12, "percent_on_the_guest": 0}, "lowest_empty_orbital": {"eV": 4.93, "percent_on_the_guest": 1}}, "-1": {"nearest_atoms_Å": {"O": [2.12, 2.12, 2.12, 2.12, 2.12, 2.13]}, "guest_off_its_site_Å": 0.0, "largest_move_of_a_host_atom_Å": 0.03, "the_cell's_moment_μB": 0, "highest_filled_orbital": {"eV": -0.12, "percent_on_the_guest": 0}, "lowest_empty_orbital": {"eV": 5.53, "percent_on_the_guest": 0}}}}, "DD-RSH-CAM": {"moments_and_shares": "Hirshfeld's and Voronoi's, in our DFT code", "nearest_atoms_of_the_replaced_atom_Å": {"O": [2.09, 2.09, 2.09, 2.09, 2.11, 2.11]}, "by_charge": {"+1": {"nearest_atoms_Å": {"O": [2.02, 2.08, 2.11, 2.15, 2.17]}, "guest_off_its_site_Å": 0.29, "largest_move_of_a_host_atom_Å": 1.09, "the_cell's_moment_μB": 0, "highest_filled_orbital": {"eV": -0.13, "percent_on_the_guest": 0}, "lowest_empty_orbital": {"eV": 6.26, "percent_on_the_guest": 1}}, "0": {"nearest_atoms_Å": {"O": [2.03, 2.1, 2.11, 2.12, 2.12, 2.25]}, "guest_off_its_site_Å": 0.14, "largest_move_of_a_host_atom_Å": 0.17, "the_cell's_moment_μB": 1, "moment_on_the_guest_μB": 0.01, "highest_filled_orbital": {"eV": -0.15, "percent_on_the_guest": 0}, "lowest_empty_orbital": {"eV": 3.49, "percent_on_the_guest": 2}}, "-1": {"nearest_atoms_Å": {"O": [2.12, 2.12, 2.12, 2.13, 2.13, 2.13]}, "guest_off_its_site_Å": 0.0, "largest_move_of_a_host_atom_Å": 0.03, "the_cell's_moment_μB": 0, "highest_filled_orbital": {"eV": -0.13, "percent_on_the_guest": 0}, "lowest_empty_orbital": {"eV": 6.69, "percent_on_the_guest": 0}}}}}, "structure": {"host": {"relaxed_in": "r²SCAN", "relaxed_by": "our DFT code", "cell": {"a": 6.855, "b": 6.871, "c": 3.238}, "sites": [["Hf", "2a", 0, 0, 0], ["Zr", "2c", 0.5, 0, 0.5], ["O", "4g", 0.3043, 0, 0], ["O", "4j", 0, 0.1935, 0.5]], "starting_structure": "a calculated one from the Materials Project"}, "defect_in_r²SCAN": {"supercell_vectors_Å": [[6.855, -6.871, 0.0], [-6.855, -6.871, 0.0], [0.0, 0.0, -9.715]], "the_16_nearest_atoms_from_the_guest_by_charge_Å": {"+1": [["O", -0.22, 1.98, -0.09], ["O", 1.21, -0.26, 1.59], ["O", 1.22, -0.13, -1.71], ["O", -0.76, -1.81, -0.8], ["O", -1.49, -0.2, 1.54], ["O", -1.41, -0.68, -1.54], ["Zr", -0.21, -0.23, 3.13], ["Zr", -0.02, -0.21, -3.35], ["O", 3.25, 1.1, -0.05], ["Hf", -0.2, 3.22, 1.55], ["O", 3.27, -1.54, -0.07], ["Hf", 3.27, -0.23, 1.56], ["Hf", 3.26, -0.22, -1.69], ["O", -0.2, 1.88, 3.15], ["Hf", -0.21, 3.28, -1.68], ["O", -3.55, 1.09, -0.11]], "0": [["O", 1.27, 0.0, -1.6], ["O", 1.26, 0.0, 1.69], ["O", -0.12, -2.11, 0.07], ["O", -0.12, 2.11, 0.07], ["O", -1.44, 0.0, -1.57], ["O", -1.47, 0.0, 1.68], ["Zr", -0.13, 0.0, -3.14], ["Zr", 0.04, 0.0, 3.34], ["O", 3.34, -1.32, 0.05], ["O", 3.34, 1.32, 0.05], ["Hf", 3.32, 0.0, -1.58], ["Hf", 3.31, 0.0, 1.67], ["Hf", -0.11, -3.4, -1.56], ["Hf", -0.11, 3.4, -1.56], ["O", -3.52, -1.32, 0.07], ["O", -3.52, 1.32, 0.07]], "-1": [["O", 0.0, -2.12, 0.0], ["O", -1.36, 0.0, -1.64], ["O", -1.35, 0.0, 1.64], ["O", 0.0, 2.13, 0.0], ["O", 1.36, 0.0, 1.64], ["O", 1.36, 0.0, -1.64], ["Zr", 0.0, 0.0, -3.21], ["Zr", 0.0, 0.0, 3.21], ["O", -3.43, -1.32, 0.0], ["O", -3.43, 1.33, 0.0], ["O", 3.43, -1.32, 0.0], ["O", 3.43, 1.33, 0.0], ["Hf", 0.0, -3.41, -1.6], ["Hf", -3.4, 0.0, 1.62], ["Hf", -3.4, 0.0, -1.62], ["Hf", 0.0, -3.4, 1.6]]}}}, "notes": {"on all the methods": ["Charges from +1 to −1 were calculated, in a supercell of 72 atoms whose images lie 9.7 Å apart. There, at one mean-value k-point, away from Γ, VASP relaxed 42 defect structures with PBEsol, and then, with r²SCAN, the best at each charge that the defect held. A relaxation stops, often at its first step in the second functional, once it is predicted to gain under 4 meV more in the first or 8 meV in the second (16 after its first step), and that gain is counted. One that runs out of steps may have up to 50 meV left. The size correction (after Kumagai and Oba) uses a static permittivity of 27 to 32 by axis. Of the structures in PBEsol, 16 began from random distortions, at charges of +1 and −1, and eleven of these came to no usable end. Where PBEsol left other forms near the best there, the lowest few were relaxed in r²SCAN too. Last, at +1, twelve in PBEsol began with two of the host's O atoms joined. That stage found no clearly lower state that is counted.", "This Sc has no valence electron left to give once the defect's charge is −1, so at +1 the further holes are on the host's atoms.", "Only the nearest neighbours are listed, so longer bonds may be left out.", "Every value leaves out spin–orbit coupling, which in r²SCAN hardly changes the host's gap.", "The host was relaxed with its symmetry kept. On a coarser k-mesh that both codes took, VASP's gap with the supercell's PAW files differs from our DFT code's in HSE06 by −0.014 eV (−0.3%), and in DD-RSH-CAM by −0.007 eV (−0.1%).", "DD-RSH-CAM's share of exact exchange comes from the electronic permittivity in r²SCAN, and wasn't made self-consistent. Fitted to the screening in the random-phase approximation on r²SCAN's bands, its inverse range is 1.44 Å⁻¹.", "The search can still miss a lower structure. In 91 settled defects of a random sample, twelve further random starting structures at each charge that they held lowered the least energy at some Fermi level by over 0.1 eV in 11, in r²SCAN's first supercell. The median of those falls was 0.4 eV (17% of the gap), and the largest 1.9 eV. Counting unstable charges too, 27 of 424 states fell by over 0.1 eV. This record's values include no such further random structures.", "To scale any error here, 0.1 eV is 1.9% of this crystal's gap in HSE06. The tests and other runs of ours that the methods' notes cite mostly used earlier builds of the programs."], "on r²SCAN": ["Aligned by the mean electrostatic potential, HSE06's valence-band top lies 0.70 eV below r²SCAN's, and its conduction-band bottom 0.42 eV above r²SCAN's, whose gap is 4.17 eV with the supercell's settings. Unless it is said below, a deep level stays put while those edges move, so its depth changes by that edge's shift.", "With r²SCAN, VASP also relaxed the states that are stable or nearly so in a larger supercell, of 144 atoms whose images lie 13.7 Å apart, and corrected them likewise. That changed their energies by −0.01 eV at +1, 0.00 eV at 0 with the hole trapped and 0.00 eV at −1. The results include those changes, while the structures and the relaxation that follows a capture are the first cell's. Any other charge takes the change of the nearest one that was repeated without a trapped carrier. Counting from the valence-band top, the first cell alone gave (+1/0) unsettled at 0.01 eV; (0/−1) at 0.58 eV.", "The level (+1/0) isn't settled, since if the localised hole comes out too deep, it comes out too near the valence band. The crossing (+1/−1) doesn't depend on that, and lies 0.31 eV above the valence-band top. At the level (0/−1) the hole is localised on a single O (one with 1 Hf, 1 Sc and 1 Zr neighbours). Its energy is taken from the orbital that it empties, in the distorted cell with that orbital filled, since r²SCAN would spread it out, and moves with the valence-band top from r²SCAN to HSE06.", "At a charge of −1, it has 6 O at 2.13 Å, where Zr had 6 O at 2.10 Å. At a charge of 0 the defect has the localised hole. 74% of its orbital is on one O. The O's bond to Hf, of 2.04 Å, lengthens by 0.14 Å, its bond to Zr, of 2.08 Å, lengthens by 0.17 Å, and its bond to Sc, of 2.13 Å, lengthens by 0.11 Å.", "These energies put the crystal 53 meV per atom above its competing phases of other formulas, so it is taken as level with them, which narrows the chemical potentials' range or fixes them.", "At a charge of 0 the defect can capture an electron from the conduction-band bottom, which frees 4.71 eV. The atoms then move, by 3.1 amu^½ Å in mass-weighted distance, and give 1.25 eV to phonons, so the emission peaks at 3.46 eV. Of that relaxation, 0.38 eV is the correction for the cell's size, mostly for the ions' polarisation beyond it. The motion and its forces are only those within the cell. By the forces that set off that motion, the phonons' mean energy is 51 meV, and so the Huang–Rhys factor is 24. That makes the band 0.60 eV wide at half its height in the cold, and 0.68 eV at 300 K. The two states' parabolas cross 2.4 eV up, which is the classical barrier to capture without light. Any error in HSE06's gap passes into these energies. Stiff modes rule the phonons' mean energy, so the Huang–Rhys factor is a lower bound. The electron is taken from its band's edge, though by this method it first traps itself in this crystal, by 0.37 eV, which would lower the zero-phonon line by as much. In our tests of an earlier version of this method in GaN, emission peaks were 0.15 to 0.9 eV too low, or 4 to 26% of its gap.", "Where Sc has a partly filled d or f shell, its levels are less sure, since r²SCAN misplaces such a shell.", "By this method a hole also traps itself in the perfect crystal, by 0.34 eV, so no more than the rest of its depth binds it to the defect.", "These numbers aren't settled, and are only for information. Counted from the valence-band top, the runs put the level (+1/0) at 0.03 eV.", "O₂ is taken as no richer than at 1000 K and 1 bar, and all else is at 0 K. With the Fermi level less than 3.05 eV below the conduction-band bottom its energy is below zero, so it would form until it had pushed the Fermi level back. No growth is in equilibrium with so unstable a crystal. ", "The charge 0 is stable by only 0.28 eV, which is within this method's error, so it may not be stable at all. HSE06 often makes so wide a gap too narrow, by a few tenths of an eV or, in the widest, by over 2 eV, so levels may lie further from one edge or both than is given, and one just inside the true gap may be missed. The edges' error also passes into the formation energies of charged states, and of those with a shallow or localised carrier.", "The search didn't go past a charge of +1, at which two O are bonded to each other. Such a state can often take a further hole, so a higher charge may be stable.", "The chemical potentials rest on energies at 0 K in r²SCAN, by our DFT code, of the elements, the host and any competing phases, each relaxed within its symmetry and searched for lower magnetic states in small cells. Those phases were picked from lists of known and predicted crystals by earlier calculations and learned potentials' estimates, so one may have been missed. Unmeasured cells that seem to be only the host with a little of the guest weren't counted."], "on HSE06": ["Our DFT code then relaxed the perfect cell and three of the defect's structures in HSE06, on the same lattice. The perfect cell's atoms moved by up to 0.01 Å, which gained 0.09 eV, and the defect's structures were given the same moves beforehand. The valence-band top and the gap of 5.36 eV are HSE06's by our DFT code for the crystal's own cell, whose atoms were relaxed likewise, but on a k-mesh and with its symmetry kept. That widened the gap by 0.06 eV.", "At each structure's end our DFT code searched for a lower electronic state, with the net spin free. The atoms were held in that search, so it can miss a state that is lower only once they have moved. For the states that count it found none more than 0.03 eV lower.", "With r²SCAN, VASP also relaxed the states that are stable or nearly so in a larger supercell, of 144 atoms whose images lie 13.7 Å apart, and corrected them likewise. That changed their energies by −0.01 eV at +1, 0.00 eV at 0 and 0.00 eV at −1. HSE06 wasn't run in that cell, and its energies at those charges are given the same changes. Any other charge takes the change of the nearest one that was repeated without a trapped carrier. Where its own hole is spread and not trapped, that state takes the change of the one without it.", "As the Fermi level rises through the gap, the defect's charge goes from +1 to −1. (+1/−1) lies 0.47 eV above the valence-band top and 4.89 eV below the conduction-band bottom. It takes more than one electron at once, but there the charge 0 lies 0.09 eV higher, so near that a negative U isn't shown.", "Counting from the valence-band top, the study from r²SCAN's energies, in HSE06's gap of 5.30 eV on r²SCAN's structure, has (+1/0) unsettled at 0.03 eV; (0/−1) at 0.58 eV. That study's energy at a charge of 0 isn't plain r²SCAN's, whose self-interaction tends to spread a carrier. The trapped hole's energy is taken from its orbital, as calculated in the same structure without that carrier.", "At a charge of −1, it has 6 O at 2.12 Å, where Zr had 6 O at 2.10 Å.", "The defect's own relaxation in HSE06 gained 0.02 eV at +1, 0.01 eV at 0 and 0.00 eV at −1. With self-interaction taken out, the study in r²SCAN traps a hole 0.58 eV from the valence-band top, at a charge of 0. Methods can differ by half an eV or more on such a carrier, even on one structure.", "The following capture's numbers are only for information, and aren't settled, since one of its two states isn't counted as stable. At a charge of 0 the defect can capture an electron from the conduction-band bottom, which frees 4.98 eV. The atoms then move, by 3.5 amu^½ Å in mass-weighted distance, and give 1.54 eV to phonons, so the emission peaks at 3.43 eV. Of that relaxation, 0.39 eV is the correction for the cell's size, mostly for the ions' polarisation beyond it. The motion and its forces are only those within the cell. By the forces that set off that motion, the phonons' mean energy is 51 meV, and so the Huang–Rhys factor is 30. That makes the band 0.66 eV wide at half its height in the cold, and 0.76 eV at 300 K. The two states' parabolas cross 1.9 eV up, which is the classical barrier to capture without light. Any error in HSE06's gap passes into these energies. This capture is at the level (0/−1), 0.38 eV above the valence-band top and 4.98 eV below the conduction-band bottom. That isn't among the levels above, since the state at a charge of 0 misses being stable by 0.09 eV where it comes nearest. In that state, with one unpaired electron and 82% of the atoms' spin on one O, it has 6 O at 2.03 to 2.24 Å, where Zr had 6 O at 2.10 Å.", "Where Sc has a partly filled d or f shell, its levels are less sure, since its starting structures and spins come from semilocal functionals, and a hybrid too can misplace such a shell.", "HSE06 often makes so wide a gap too narrow, by a few tenths of an eV or, in the widest, by over 2 eV, so levels may lie further from one edge or both than is given, and one just inside the true gap may be missed."], "on DD-RSH-CAM": ["Our DFT code then relaxed the perfect cell and three of the defect's structures in DD-RSH-CAM, on the same lattice. The perfect cell's atoms moved by up to 0.02 Å, which gained 0.13 eV, and the defect's structures were given the same moves beforehand. The valence-band top and the gap of 6.52 eV are DD-RSH-CAM's by our DFT code for the crystal's own cell, whose atoms were relaxed likewise, but on a k-mesh and with its symmetry kept. That widened the gap by 0.09 eV. DD-RSH-CAM's share of exact exchange falls from 100% at short range to 22% at long range, which is the inverse of the crystal's electronic permittivity, and is half way between at 0.3 Å. Where a band edge is made of d levels whose shell isn't full, DD-RSH-CAM's gap can be far too wide: by 1 to 3 eV in the monoxides from MnO to NiO (Liu et al., 2020, J. Phys.: Condens. Matter 32, 015502). In our tests it is 0.7 eV too wide in TiO₂, whose shell is empty, and in LiCoO₂, whose cobalt has no moment, it is 6.5 eV where HSE06 gives 4.2.", "At each structure's end our DFT code searched for a lower electronic state, with the net spin free. The atoms were held in that search, so it can miss a state that is lower only once they have moved. For the states that count it found none more than 0.03 eV lower.", "With r²SCAN, VASP also relaxed the states that are stable or nearly so in a larger supercell, of 144 atoms whose images lie 13.7 Å apart, and corrected them likewise. That changed their energies by −0.01 eV at +1, 0.00 eV at 0 and 0.00 eV at −1. DD-RSH-CAM wasn't run in that cell, and its energies at those charges are given the same changes. Any other charge takes the change of the nearest one that was repeated without a trapped carrier. Where its own hole is spread and not trapped, that state takes the change of the one without it.", "As the Fermi level rises through the gap, the defect's charge goes from +1 to 0, then −1. (+1/0) lies 1.06 eV above the valence-band top and 5.46 eV below the conduction-band bottom. (0/−1) lies 1.39 eV above the valence-band top and 5.13 eV below the conduction-band bottom.", "Counting from the valence-band top, the study from r²SCAN's energies, in HSE06's gap of 5.3 eV, has (+1/0) unsettled at 0.03 eV; (0/−1) at 0.58 eV. That puts (0/−1) 4.71 eV below HSE06's conduction-band bottom. That study's energy at a charge of 0 isn't plain r²SCAN's, whose self-interaction tends to spread a carrier. The trapped hole's energy is taken from its orbital, as calculated in the same structure without that carrier.", "At a charge of −1, it has 6 O at 2.13 Å, where Zr had 6 O at 2.09 Å. At a charge of 0, with one unpaired electron and 87% of the atoms' spin on one O, it has 6 O at 2.03 to 2.25 Å, where Zr had 6 O at 2.09 Å.", "The defect's own relaxation in DD-RSH-CAM gained 0.05 eV at +1, 0.04 eV at 0 and 0.01 eV at −1. With self-interaction taken out, the study in r²SCAN traps a hole 0.58 eV from the valence-band top, at a charge of 0. Methods can differ by half an eV or more on such a carrier, even on one structure.", "At a charge of 0 the defect can capture an electron from the conduction-band bottom, which frees 5.13 eV. The atoms then move, by 3.8 amu^½ Å in mass-weighted distance, and give 1.64 eV to phonons, so the emission peaks at 3.49 eV. Of that relaxation, 0.39 eV is the correction for the cell's size, mostly for the ions' polarisation beyond it. The motion and its forces are only those within the cell. By the forces that set off that motion, the phonons' mean energy is 50 meV, and so the Huang–Rhys factor is 33. That makes the band 0.68 eV wide at half its height in the cold, and 0.78 eV at 300 K. The two states' parabolas cross 1.9 eV up, which is the classical barrier to capture without light. Any error in DD-RSH-CAM's gap passes into these energies. Stiff modes rule the phonons' mean energy, so the Huang–Rhys factor is a lower bound. This hybrid's light, as it's calculated here, wasn't checked against measurement.", "Where Sc has a partly filled d or f shell, its levels are less sure, since its starting structures and spins come from semilocal functionals, and a hybrid too can misplace such a shell.", "In the study in r²SCAN, the last hole at a charge of +1 is bound hardly more deeply, if at all, than one that traps itself in the perfect crystal, which gains 0.34 eV with its self-interaction avoided. So it may belong or pass to the host, and that charge may not be stable.", "The search didn't go past a charge of +1, at which two O are bonded to each other. Such a state can often take a further hole, so a higher charge may be stable.", "The search can miss holes that are trapped on separate anions, and the hybrid was given a further start for them only where its notes say so, on one choice of atoms. So a state with several holes may lie lower than any here, by some tenths of an eV or more, which would move or add levels on the valence band's side."]}, "run_times": ["HSE06 single point, with a search for lower states, in our DFT code, 2 runs (72 atoms): 257 to 493 s each on 8 vCPUs (AMD EPYC, Intel Xeon).", "HSE06 relaxation, with a search for lower states, in our DFT code, 4 runs (72 atoms): 308 to 2,015 s each on 8 vCPUs (AMD EPYC, Intel Xeon).", "HSE06 band edges of the host in our DFT code (6 atoms): 9 s on 16 vCPUs (AMD EPYC).", "HSE06 relaxation of the host's own cell in our DFT code (6 atoms): 38 s on 8 vCPUs (Intel Xeon).", "HSE06 band edges of the host in our DFT code (6 atoms): 15 s on 8 vCPUs (AMD EPYC).", "DD-RSH-CAM single point, with a search for lower states, in our DFT code, 2 runs (72 atoms): 517 to 762 s each on 8 vCPUs (AMD EPYC, Intel Xeon).", "DD-RSH-CAM relaxation, with a search for lower states, in our DFT code, 4 runs (72 atoms): 475 to 4,003 s each on 8 vCPUs (AMD EPYC, Intel Xeon).", "DD-RSH-CAM band edges of the host in our DFT code (6 atoms): 15 s on 16 vCPUs (AMD EPYC).", "DD-RSH-CAM relaxation of the host's own cell in our DFT code (6 atoms): 37 s on 8 vCPUs (AMD EPYC).", "DD-RSH-CAM band edges of the host in our DFT code (6 atoms): 45 s on 8 vCPUs (Intel Xeon).", "HSE06 single point of a reference in our DFT code, 2 runs (2 atoms): 34 to 41 s each on 8 vCPUs (AMD EPYC).", "r²SCAN single point, with a search for lower states, in our DFT code, 4 runs (72 atoms): 51 to 147 s each on 8 vCPUs (AMD EPYC, Intel Xeon).", "r²SCAN single point of a reference in our DFT code, 2 runs (2 atoms): 8 to 11 s each on 8 vCPUs (AMD EPYC)."]}